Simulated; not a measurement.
{"formula": "EuPdCd", "space_group": "Pnma", "property": "vacancy", "of": {"defect": "Pd vacancy", "charge": 0}, "method": {"name": "r²SCAN supercell, relaxed in a fixed cell", "program": "dft", "known_error": "In 25 pure metals the vacancy's energy was 0.3 eV from the measured one on average and up to 1.1 eV off; no alloy or metallic compound was checked, and of magnetic compounds only two oxides, whose O vacancies were 0.3 and 0.9 eV too high."}, "notes": ["It is in a ferromagnetic supercell of 48 atoms that repeats every 11.4 Å.", "Without a U, a semilocal functional misjudges the 4f shell of Eu. So a vacancy that changes the number of 4f electrons may be 1 eV or more off, and in an oxide one that adds to them is probably too cheap.", "In the compound the chemical potential of Pd is at most its element's, and wherever it is lower, the vacancy costs less by as much.", "The remaining notes are on the crystal's structure and ground state.", "r²SCAN puts Eu's filled 4f levels too high, which narrows the gap of a compound of divalent Eu or closes it, and its volume can be 5% too small.", "r²SCAN can choose the wrong magnetic order in a metal."], "caution": "The crystal's structure or ground state is in some doubt; see the notes after the results.", "values": {"formation_energy_with_its_atom_put_in_its_element_eV": 1.53, "the_same_with_no_atom_moved_eV": 1.56, "element_as": "fcc Pd (space group Fm-3m, ferromagnetic in r²SCAN, unlike the real metal; the moments lower that metal by about 10 meV per Pd atom)", "change_of_net_moment_muB": 0.3}, "structure": {"cell": {"a": 7.41, "b": 4.372, "c": 8.645}, "sites": [["Eu", "4c", 0.0361, 0.25, 0.181], ["Pd", "4c", 0.2609, 0.25, 0.8725], ["Cd", "4c", 0.1402, 0.25, 0.5619]], "relaxed_in": "r²SCAN", "starting_structure": "a measured one from the Crystallography Open Database"}, "ground_state": {"method": "r²SCAN", "program": "dft", "energy_above_hull_meV_per_atom": 0, "magnetic_order": "ferromagnetic"}, "notes_on_the_results": {"notes": ["Relaxing moves the nearest atoms: 4 Cd by 0.02 Å inwards on average; 5 Eu by 0.03 Å outwards on average.", "A learned potential (PET-OMat) gave DFT its first guess, and found no other low minimum by pushing the atoms around this vacancy.", "The remaining notes are on the crystal's structure and ground state.", "Learned potentials relaxed some other structures of this formula and put them higher, and DFT didn't calculate them, so one may still be lower."]}, "run_times": {"this_property": ["The learned potential PET-OMat, relaxations of a supercell with a vacancy (47 atoms, 1 defect position): 19 s on 16 vCPUs (Intel Xeon).", "r²SCAN relaxation in a fixed cell, 2 runs (16 k-points, spin-polarised, 4 steps): 91 s (48 atoms) and 3.1 min (47 atoms) on 16 vCPUs.", "r²SCAN single point, 3 runs (spin-polarised): from 47 s (12 atoms, 500 k-points) to 14 min (47 atoms, 5×5×5 k-mesh) on 16 vCPUs (Intel Xeon), summing to 16 min.", "r²SCAN single point (12 atoms, 64 k-points, spin-polarised): 67 s on 4 vCPUs (Intel Xeon).", "Together these used 5.7 vCPU-hours.", "Its runs, timed or not, include those on the perfect crystal, but not any shared ones behind its element's energy."]}}